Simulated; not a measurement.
{"formula": "Ti3Pt2In3", "space_group": "P-62m", "property": "Bader charges", "method": {"name": "r²SCAN, with Bader's analysis of the density", "program": "our DFT code", "known_error": "In our tests on over 100 crystals, our DFT code's and VASP's mean charges of an element differed by 0.01 e in the median, and by about 0.3 e at most, in perchlorates, where our DFT code's match a calculation with all the electrons."}, "notes": ["A Bader charge is not an oxidation state: in a salt it's usually smaller, and in an alloy it also counts how the atoms share the space.", "Our own script averages the atoms' charges, and gives any maximum of the density on a bond between two like atoms of a non-metal or metalloid to those atoms.", "Electrons between the atoms, as in an electride, count as an atom's unless the density has a maximum there.", "The values leave out spin–orbit coupling.", "The remaining notes are on the crystal's structure and ground state.", "r²SCAN can give a metal moments that are too large, or that the real one lacks, and can choose the wrong order."], "caution": "The crystal's structure or ground state is in some doubt; see the notes after the results.", "values": {"mean_charges_e": {"Ti": 1.37, "Pt": -1.69, "In": -0.24}, "mean_basin_volumes_Å3": {"Ti": 11.0, "Pt": 23.3, "In": 21.8}}, "structure": {"cell": {"a": 7.422, "c": 3.034}, "sites": [["Ti", "3f", 0.4076, 0, 0], ["Pt", "2d", "1/3", "2/3", 0.5], ["In", "3g", 0.7628, 0, 0.5]], "relaxed_in": "r²SCAN", "starting_structure": "a calculated one from the Alexandria database"}, "ground_state": {"method": "r²SCAN", "program": "our DFT code", "energy_above_hull_meV_per_atom": 0, "magnetic_order": "ferrimagnetic", "kind_of_order_is_decided_in_this_method": false}, "notes_on_the_results": {"notes": ["The remaining notes are on the crystal's structure and ground state.", "The magnetic order is undecided, since most of the net moment is that of Ti spins, alone or in chains or layers, on which the other spins' couplings largely cancel, and no order was obtained that differs only in that these alternate."]}, "run_times": {"this_property": ["Our DFT code, r²SCAN single point with Bader charges (8 atoms, 784 k-points, spin-polarised): 79 s on 16 vCPUs (AMD EPYC)."]}}